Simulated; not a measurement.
{"material": "amorphous SiO₂/largely crystalline HfO₂ with an oxide layer of 75% Dy and 25% Ta", "family": "dipole layers between amorphous silica and largely crystalline hafnia", "design": {"dopant": "Dy", "codopant": "Ta", "share": 25}, "added_cations_1e14_per_cm2": {"Dy": 5.44, "Ta": 1.81}, "method": "Learned potentials made this structure. NEP89 quenched the two films, and PET-MAD relaxed them, and then, with every mass set to 25 u, melted the middle of the stack at 5000 K, held it at 3200 K for 4.5 ps, cooled it to 1400 K in 9 ps and then to 100 K, and relaxed it. r²SCAN in our DFT code at 500 eV (PAW, Γ point, dipole correction) then relaxed it for up to 12 steps, towards 0.12 eV/Å. Atoms tagged 0 stayed where the potentials put them, and those tagged 2 moved as one body. The undoped stacks' and crystalline oxides' values were calculated beforehand in our DFT code, with the same PAW files. A threshold shift is the vacuum step of a blank, which is the same stack with a layer of HfO₂, less this stack's. The learned potential is poor for open 4f shells, so it melted Y in place of Dy, and only the DFT relaxation tells the two apart. There Dy is trivalent, with its 4f electrons held in the core, so their levels are left out of the gap.", "check_against_measurements": "This method missed its check: for six elements, differences between mean shifts were 0.32 V off, where 0.25 was allowed and predicting no change gives 0.44. That supports a large change's direction, and not its size. The other quantities are unchecked. Measured with Dy alone, in other stacks: about −0.25 V from a 1 nm cap, of which an unknown share reached the interface (Van Elshocht et al., Journal of Vacuum Science and Technology B 27, 209, 2009).", "limits": "There is no silicon channel, gate metal or fixed charge, and the layer was put at the interface by hand. The potentials have no explicit long-range electrostatics. PET-MAD's energies favour large dipoles more than r²SCAN's do, so it probably exaggerates differences between layers. The slab's free faces can set its gap. The melt's height is fixed by an assumed volume for each oxide, which the added thickness mostly repeats.", "note": "This is one small glass. Its step scatters from glass to glass by 0.6 to 1.2 V, depending on the layer, so only the mean of many is a prediction. A state's shares are as our DFT code divides it among the atoms, and another division would give other shares.", "caution": "Some of these results are doubtful; see the notes after them.", "zero_of_the_shifts": "The blank only adds HfO₂ to HfO₂, which should shift nothing, yet its vacuum step lies 0.26 ± 0.05 V from that of the stack with no layer, for an unknown cause. So the zero of these shifts is unsure by about that much, and those from the blank were mostly more negative than the measured ones.", "threshold_shift_of_all_cells_V": {"mean": -0.302, "standard_error": 0.072, "cells": 127, "mean_from_the_stack_with_no_layer": -0.039}, "r2SCAN": {"vacuum_step_hafnia_less_silica_eV": -1.204, "slab_gap_eV": 4.421, "highest_filled_state_shares": {"O": 0.94, "Si": 0.0, "Hf": 0.05, "Ta": 0.0, "Dy": 0.0}, "lowest_empty_state_shares": {"O": 0.45, "Si": 0.03, "Hf": 0.12, "Ta": 0.34, "Dy": 0.06}, "threshold_shift_V": 0.177, "largest_force_left_eV_per_angstrom": 0.11, "dopants": {"Dy": {"effective_coordination_number": 5.43, "oxygen_bond_angstrom": 2.244, "share_of_its_oxygens_on_Si": 0.23, "share_of_its_oxygens_on_Hf": 0.65}, "Ta": {"effective_coordination_number": 3.97, "oxygen_bond_angstrom": 1.857, "share_of_its_oxygens_on_Si": 0.38, "share_of_its_oxygens_on_Hf": 0.25}}, "Si_O_Si_bridges": 43, "oxygens_on_one_Si": 10, "O_O_bonds": 0}, "structure_from_the_learned_potentials": {"cell_angstrom": [10.5, 10.5, 29.0], "elements": "O Si O Si O O O O O O Si O Si O O O O Si O Si O O O Si O O Si O O O O Si Si Si O O Si O Si O O O O O O O Si Si Si O Si O Si Si O Si O O O O Si O Si Si O O O O O O Si O O Hf O O O O O O O Hf O O Hf O O Hf Hf Hf Hf O O O O O Hf O O O O O Hf O Hf Hf Hf O Hf O Hf Hf O O O Hf O Hf Hf O O O O Hf O O O O O O Hf O O Hf O O Hf O O Hf Hf O O O O O O O Ta Ta Dy O O O O O Dy Dy Dy Dy O O O Dy O O", "tags": "1000110001011011010110111001100111110001110011100010011110000100000001001121121222111222111222112121122121211221121121122122122221122211211222111111111111111111111111", "positions_angstrom": [[1.139, 3.247, 10.087], [8.499, 0.38, 6.251], [6.005, 5.307, 7.843], [9.253, 5.872, 6.786], [5.639, 2.097, 11.622], [8.238, 6.418, 10.355], [2.183, 1.842, 8.032], [8.112, 10.235, 7.694], [0.698, 2.908, 6.112], [6.143, 9.058, 9.321], [9.8, 2.844, 6.959], [0.266, 5.864, 9.883], [0.961, 1.892, 9.169], [5.594, 0.103, 7.225], [4.411, 4.219, 9.598], [9.699, 10.395, 12.075], [1.512, 9.627, 7.7], [5.516, 8.174, 10.545], [10.091, 1.973, 8.295], [9.541, 6.942, 9.634], [6.912, 3.574, 9.825], [7.318, 10.379, 5.239], [6.791, 1.016, 9.535], [4.18, 5.384, 10.749], [6.46, 7.902, 11.842], [7.854, 5.862, 5.954], [1.434, 7.113, 5.937], [1.547, 9.304, 11.706], [2.828, 8.638, 9.611], [1.994, 0.681, 5.671], [9.397, 4.352, 7.325], [8.637, 2.948, 14.989], [0.147, 9.77, 10.935], [10.128, 5.268, 13.551], [4.391, 9.085, 11.449], [4.77, 6.805, 10.08], [5.011, 2.874, 6.036], [5.503, 6.865, 5.736], [4.252, 7.87, 5.744], [9.21, 1.669, 14.105], [3.129, 0.709, 10.797], [0.655, 0.522, 10.004], [9.069, 6.907, 8.05], [4.816, 9.271, 5.028], [10.041, 8.476, 10.128], [2.568, 5.368, 10.973], [8.632, 0.91, 12.776], [2.5, 8.381, 8.092], [2.096, 2.129, 6.427], [8.59, 2.023, 6.229], [2.918, 9.576, 10.907], [5.71, 4.23, 5.455], [5.738, 3.947, 8.72], [1.064, 4.758, 10.772], [8.244, 2.052, 11.607], [6.955, 2.154, 10.646], [0.317, 4.6, 12.215], [1.685, 7.072, 7.556], [0.053, 6.23, 5.818], [9.991, 10.393, 5.945], [1.025, 9.971, 6.17], [2.666, 0.391, 17.955], [6.66, 10.376, 8.407], [6.28, 5.552, 6.242], [3.852, 8.416, 7.211], [5.303, 1.534, 5.154], [3.381, 3.003, 6.002], [5.571, 2.79, 7.581], [1.128, 8.597, 5.342], [0.855, 6.105, 14.271], [5.718, 0.02, 5.602], [2.946, 6.941, 5.251], [1.646, 8.896, 15.418], [4.804, 7.23, 16.8], [6.401, 9.22, 22.152], [7.341, 0.091, 13.166], [2.479, 2.918, 18.71], [6.398, 3.974, 22.154], [6.466, 3.221, 18.39], [8.151, 3.648, 23.964], [8.15, 8.899, 23.965], [4.648, 5.088, 22.447], [9.454, 8.585, 18.117], [1.187, 0.422, 20.314], [9.88, 1.275, 19.809], [9.899, 9.222, 22.149], [1.157, 1.205, 23.912], [8.149, 10.336, 22.439], [1.063, 4.778, 18.298], [3.126, 1.169, 19.839], [6.319, 2.197, 16.45], [9.902, 1.247, 21.958], [4.651, 1.205, 23.911], [2.897, 3.975, 22.154], [3.453, 6.023, 15.529], [9.65, 5.447, 18.19], [4.651, 10.335, 22.44], [4.765, 0.124, 20.286], [1.148, 3.645, 23.972], [4.011, 0.299, 13.487], [8.517, 2.784, 16.643], [6.4, 6.498, 21.962], [2.899, 7.751, 23.544], [7.928, 5.289, 20.143], [2.899, 2.498, 23.539], [4.471, 4.091, 18.586], [9.9, 2.501, 23.54], [0.98, 6.732, 17.14], [7.709, 9.32, 18.541], [1.145, 8.898, 23.966], [1.15, 5.086, 22.446], [8.422, 3.935, 18.649], [7.734, 7.977, 20.035], [2.902, 1.252, 21.952], [8.221, 0.054, 20.21], [2.888, 6.836, 19.936], [4.645, 3.646, 23.968], [6.18, 6.707, 19.762], [1.348, 1.926, 17.269], [9.903, 3.97, 22.153], [8.143, 1.208, 23.909], [4.636, 2.574, 19.945], [1.156, 6.458, 23.916], [1.148, 10.338, 22.439], [6.306, 8.138, 17.824], [2.904, 6.501, 21.96], [2.898, 9.226, 22.157], [9.899, 6.497, 21.962], [8.152, 6.457, 23.917], [9.683, 4.113, 14.608], [6.417, 1.569, 19.841], [6.398, 1.248, 21.953], [4.651, 8.895, 23.965], [6.401, 7.749, 23.544], [8.247, 2.546, 20.097], [5.682, 5.7, 17.98], [9.9, 7.754, 23.541], [4.667, 5.246, 20.347], [4.561, 7.826, 19.915], [6.398, 2.5, 23.537], [8.152, 5.087, 22.444], [4.65, 6.455, 23.921], [2.323, 1.594, 15.598], [3.078, 3.021, 13.017], [5.078, 5.126, 12.036], [6.806, 0.675, 18.072], [10.425, 0.61, 17.92], [4.587, 3.301, 16.602], [1.833, 7.056, 15.578], [3.943, 1.637, 12.247], [7.177, 5.804, 11.981], [1.308, 8.013, 19.713], [5.499, 0.646, 15.678], [10.381, 3.047, 18.808], [3.012, 5.561, 18.322], [1.337, 3.858, 16.507], [3.01, 3.717, 15.116], [9.708, 6.993, 19.786], [5.756, 9.341, 13.451], [1.077, 9.12, 17.896], [1.173, 5.373, 20.271], [7.034, 3.081, 14.72], [8.825, 6.118, 13.264], [3.572, 10.256, 15.869], [5.015, 8.352, 15.186], [3.232, 8.237, 17.29]]}, "structure_after_r2SCAN": {"cell_angstrom": [10.5, 10.5, 29.0], "elements": "O Si O Si O O O O O O Si O Si O O O O Si O Si O O O Si O O Si O O O O Si Si Si O O Si O Si O O O O O O O Si Si Si O Si O Si Si O Si O O O O Si O Si Si O O O O O O Si O O Hf O O O O O O O Hf O O Hf O O Hf Hf Hf Hf O O O O O Hf O O O O O Hf O Hf Hf Hf O Hf O Hf Hf O O O Hf O Hf Hf O O O O Hf O O O O O O Hf O O Hf O O Hf O O Hf Hf O O O O O O O Ta Ta Dy O O O O O Dy Dy Dy Dy O O O Dy O O", "tags": "1000110001011011010110111001100111110001110011100010011110000100000001001121121222111222111222112121122121211221121121122122122221122211211222111111111111111111111111", "positions_angstrom": [[1.181, 3.252, 10.059], [8.499, 0.38, 6.251], [6.005, 5.307, 7.843], [9.253, 5.872, 6.786], [5.757, 2.142, 11.616], [8.39, 6.394, 10.409], [2.183, 1.842, 8.032], [8.112, 10.235, 7.694], [0.698, 2.908, 6.112], [6.173, 9.038, 9.29], [9.8, 2.844, 6.959], [0.373, 5.856, 9.755], [0.972, 1.9, 9.157], [5.594, 0.103, 7.225], [4.434, 4.19, 9.634], [9.773, 10.329, 11.998], [1.512, 9.627, 7.7], [5.58, 8.146, 10.519], [10.091, 1.973, 8.295], [9.636, 6.925, 9.601], [6.958, 3.58, 9.766], [7.318, 10.379, 5.239], [6.773, 1.013, 9.527], [4.227, 5.374, 10.775], [6.557, 7.914, 11.794], [7.854, 5.862, 5.954], [1.434, 7.113, 5.937], [1.645, 9.33, 11.682], [2.852, 8.558, 9.609], [1.994, 0.681, 5.671], [9.397, 4.352, 7.325], [8.812, 2.902, 14.828], [0.249, 9.744, 10.88], [10.195, 5.311, 13.481], [4.458, 9.038, 11.417], [4.846, 6.766, 10.076], [5.011, 2.874, 6.036], [5.503, 6.865, 5.736], [4.252, 7.87, 5.744], [9.418, 1.66, 13.932], [3.26, 0.654, 10.6], [0.717, 0.522, 9.975], [9.069, 6.907, 8.05], [4.816, 9.271, 5.028], [10.17, 8.449, 10.062], [2.613, 5.373, 10.977], [8.763, 0.917, 12.637], [2.5, 8.381, 8.092], [2.096, 2.129, 6.427], [8.59, 2.023, 6.229], [3.007, 9.551, 10.855], [5.71, 4.23, 5.455], [5.738, 3.947, 8.72], [1.114, 4.771, 10.708], [8.389, 2.046, 11.459], [7.033, 2.171, 10.599], [0.284, 4.656, 12.1], [1.685, 7.072, 7.556], [0.053, 6.23, 5.818], [9.991, 10.393, 5.945], [1.025, 9.971, 6.17], [2.822, 0.276, 17.689], [6.66, 10.376, 8.407], [6.28, 5.552, 6.242], [3.852, 8.416, 7.211], [5.303, 1.534, 5.154], [3.381, 3.003, 6.002], [5.571, 2.79, 7.581], [1.128, 8.597, 5.342], [0.978, 6.115, 14.114], [5.718, 0.02, 5.602], [2.946, 6.941, 5.251], [1.775, 8.847, 15.272], [4.954, 7.096, 16.599], [6.579, 9.069, 21.871], [7.449, 0.155, 13.036], [2.654, 2.792, 18.443], [6.577, 3.822, 21.872], [6.638, 3.068, 18.135], [8.33, 3.496, 23.683], [8.329, 8.747, 23.684], [4.827, 4.936, 22.166], [9.642, 8.448, 17.878], [1.358, 0.253, 20.014], [10.046, 1.14, 19.548], [10.078, 9.07, 21.868], [1.336, 1.054, 23.631], [8.328, 10.185, 22.158], [1.239, 4.652, 18.039], [3.297, 1.044, 19.573], [6.486, 2.023, 16.208], [10.081, 1.095, 21.677], [4.83, 1.054, 23.63], [3.075, 3.823, 21.873], [3.603, 5.903, 15.324], [9.819, 5.298, 17.94], [4.829, 10.184, 22.159], [4.93, -0.019, 19.99], [1.326, 3.494, 23.691], [4.077, 0.315, 13.313], [8.706, 2.659, 16.46], [6.578, 6.346, 21.681], [3.078, 7.6, 23.262], [8.11, 5.147, 19.888], [3.077, 2.347, 23.258], [4.654, 3.943, 18.324], [10.078, 2.349, 23.259], [1.147, 6.631, 16.954], [7.894, 9.165, 18.277], [1.324, 8.747, 23.685], [1.328, 4.934, 22.165], [8.596, 3.787, 18.397], [7.917, 7.835, 19.769], [3.08, 1.1, 21.67], [8.392, -0.088, 19.936], [3.07, 6.693, 19.666], [4.824, 3.494, 23.686], [6.386, 6.542, 19.491], [1.494, 1.807, 17.008], [10.081, 3.819, 21.872], [8.321, 1.057, 23.628], [4.812, 2.429, 19.68], [1.334, 6.306, 23.634], [1.327, 10.186, 22.157], [6.526, 7.976, 17.528], [3.083, 6.35, 21.678], [3.076, 9.074, 21.876], [10.078, 6.346, 21.681], [8.33, 6.306, 23.636], [9.807, 4.116, 14.508], [6.591, 1.424, 19.573], [6.576, 1.096, 21.672], [4.829, 8.744, 23.684], [6.579, 7.598, 23.263], [8.416, 2.4, 19.839], [5.879, 5.533, 17.707], [10.078, 7.602, 23.26], [4.851, 5.095, 20.072], [4.758, 7.659, 19.578], [6.576, 2.349, 23.256], [8.33, 4.936, 22.163], [4.828, 6.303, 23.64], [2.486, 1.5, 15.354], [3.09, 2.982, 12.797], [5.128, 5.135, 12.063], [6.981, 0.528, 17.796], [10.565, 0.496, 17.654], [4.754, 3.113, 16.352], [2.02, 7.006, 15.416], [4.013, 1.628, 12.056], [7.249, 5.851, 12.012], [1.489, 7.875, 19.496], [5.686, 0.474, 15.384], [10.567, 2.914, 18.577], [3.204, 5.424, 18.049], [1.495, 3.737, 16.256], [3.179, 3.634, 14.901], [9.9, 6.852, 19.516], [5.862, 9.414, 13.381], [1.244, 9.031, 17.711], [1.362, 5.236, 19.998], [7.212, 3.004, 14.54], [8.877, 6.174, 13.317], [3.686, 10.155, 15.668], [5.101, 8.244, 14.994], [3.365, 8.099, 17.065]]}, "notes_on_the_results": {"known_limit": "Where our DFT code holds a lanthanide's 4f shell in the core, it uses pslibrary's PAW files with an added f projector. That projector was set by agreement with VASP, so a repeat in VASP isn't wholly independent. "}, "run_times": ["melt and quench of 2 cells with the learned potential PET-MAD, 64 runs (166 atoms): 2,088 to 6,981 s each on 4 vCPUs (AMD EPYC, Intel Xeon).", "r²SCAN relaxation in our DFT code, 127 runs (166 atoms): 126 to 1,321 s each on 16 vCPUs (AMD EPYC, Intel Xeon).", "HSE06 single point in our DFT code, 4 runs (166 atoms): 553 to 970 s each on 16 vCPUs (AMD EPYC, Intel Xeon)."]}